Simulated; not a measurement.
{"formula": "Mg3Al2Si3O12", "space_group": "Ia-3d", "property": "the optical frequencies, with the atoms that move in each", "method": {"name": "lattice dynamics at Γ, starting from the crystal as relaxed in optB88-vdW", "program": "VASP 6.6.1", "run_in": "optB88-vdW", "as_run": ["VASP calculated the vibrations at Γ from displacements in optB88-vdW, for the relaxed crystal."], "in_general": "The harmonic frequencies at the zone centre of the primitive cell are calculated in the ground state's own method and magnetic order, for a metal or an insulator. They leave out the longitudinal shift, anharmonicity and the rest of the zone, so they can't show that a crystal is stable. Against 15 or more crystals' measurements, r²SCAN's and HSE06's highest frequency was typically 2 or 3% off, more if soft. Our DFT code gives the force constants, or VASP the forces on displaced atoms, from which our own scripts take them. The scripts impose the crystal's symmetry and the acoustic sum rule, and find the modes."}, "notes": ["VASP calculated the vibrations at Γ from displacements in optB88-vdW, for the relaxed crystal."], "structure": {"cell": {"a": 11.522}, "sites": [["Mg", "24c", 0.125, 0, 0.25], ["Al", "16a", 0, 0, 0], ["Si", "24d", 0.375, 0, 0.25], ["O", "96h", 0.0326, 0.551, 0.3467]], "relaxed_in": "optB88-vdW", "starting_structure": "a measured one from the Crystallography Open Database"}, "values": {"lowest_optical_vibration_at_Γ_in_cm⁻¹": 121, "highest_vibration_at_Γ_without_the_longitudinal_shift_in_cm⁻¹": 1029}, "notes_on_the_results": {"notes": ["Optical vibrations at Γ in cm⁻¹, each with the element that has the largest share of its kinetic energy: 121 (×3, 79% Mg), 126 (×3, 67% Mg), 130 (×3, 93% Mg), 135 (×3, 56% O), 137 (73% O), 160 (×3, 90% Mg), 168 (×3, 57% Mg), 172 (×3, 77% O), 187 (×3, 80% Mg), 195 (×3, 51% O), 204 (×2, 58% O), 204 (×3, 43% Mg), 204 (×2, 42% Mg), 205 (×3, 64% O), 212 (×3, 59% O), 218 (×3, 47% O), 230 (56% Mg), 252 (×3, 45% O), 258 (×3, 81% O), 262 (×3, 83% Mg), 272 (×3, 84% O), 281 (×3, 40% O), 282 (×3, 65% O), 292 (×2, 71% Mg), 303 (69% O), 304 (×2, 99% O), 305 (55% O), 305 (84% Mg), 312 (×3, 64% O), 318 (×3, 85% Mg), 328 (×3, 42% Mg), 328 (×3, 55% O), 332 (×3, 70% O), 332 (×2, 62% O), 335 (×3, 65% O), 336 (×3, 80% O), 339 (×2, 68% O), 342 (×3, 73% O), 352 (100% O), 364 (54% O), 364 (×2, 76% O), 366 (×2, 80% O), 369 (×3, 59% O), 370 (×3, 86% O), 375 (×3, 77% O), 380 (87% O), 392 (×3, 65% O), 407 (×3, 42% Al), 416 (×2, 51% O), 432 (80% O), 439 (×3, 61% O), 441 (×3, 58% Al), 450 (67% O), 461 (×3, 92% O), 462 (×3, 86% O), 475 (×3, 89% O), 487 (×3, 76% O), 488 (×3, 75% O), 490 (×2, 56% O), 496 (×3, 73% O), 502 (71% Al), 504 (×2, 98% O), 516 (×3, 50% Al), 524 (×3, 44% O), 537 (×2, 77% O), 543 (100% O), 558 (×3, 86% O), 563 (62% O), 567 (×3, 46% O), 579 (×3, 91% O), 608 (×2, 74% O), 617 (×3, 68% O), 624 (×3, 80% O), 627 (×3, 64% O), 637 (×2, 60% O), 648 (×3, 60% O), 691 (67% O), 825 (×3, 63% O), 835 (×2, 100% O), 840 (×3, 58% O), 843 (×3, 60% O), 844 (×3, 78% O), 854 (×3, 94% O), 872 (×3, 59% O), 872 (×3, 62% O), 878 (98% O), 879 (×2, 91% O), 883 (×3, 66% O), 892 (100% O), 907 (×2, 57% O), 909 (×2, 54% O), 923 (×3, 70% O), 940 (×3, 68% O), 941 (×3, 60% O), 995 (65% O), 1011 (58% O), 1029 (×3, 62% O). In a polar crystal these are the transverse frequencies.", "Each element's frequency in cm⁻¹, if one of its atoms moved in every primitive cell, all in step, with the other atoms held, as a root mean square over sites and directions: Mg 258, Al 450, Si 643 and O 562. The root mean square of all the frequencies at Γ, with the three acoustic ones as zero, is 531 cm⁻¹."]}, "run_times": {"this_calculation": ["VASP, optB88-vdW forces in one displaced cell for Γ phonons, 11 runs (80 atoms, 3×3×3 k-mesh): 23 to 44 min each on 16 vCPUs, summing to 5.7 h."]}}